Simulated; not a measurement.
{"formula": "Ba2CuMgMo2F14", "space_group": "C2/c", "property": "effective masses", "method": {"name": "r²SCAN+U without spin–orbit coupling or phonons, as the bare bands' conductivity masses, averaged over each edge's carriers at 300 K", "program": "The DFT code and BoltzTraP2 26.3.1"}, "notes": ["A carrier's mass is the harmonic mean over directions.", "The distance to the next band is the least at one k-point, among the states within 0.1 eV of the edge.", "A density-of-states mass is that of one band with both spins which would hold as many carriers.", "The moments are held in their order, which a real crystal may have lost at 300 K. Another order, even of nearly the same energy, can halve or double a heavy mass.", "Values are capped at 50 mₑ. A heavier mass is only rough, and the interpolation's noise can make it far too light.", "These masses can depend strongly on the U, and with the same U two codes differed by a quarter in one of our tests. Real carriers in such a crystal may hop as small polarons, which are left out.", "Coordinates of k are in the reciprocal axes of the conventional cell.", "The remaining notes are on the crystal's structure and ground state.", "The gap in r²SCAN+U may be too narrow, but a U on Mo or W can also open a gap in a crystal that is really a metal.", "r²SCAN+U can choose the wrong magnetic order, or give one to a crystal that really has none."], "caution": "Some of these results are doubtful; see the notes after them.", "values": {"electron_mass_mₑ": "over 50", "electron_masses_by_direction_mₑ": {"along b": "over 50", "normal to the ab plane": "over 50", "along a": "over 50"}, "electron_density_of_states_mass_mₑ": 19, "effective_density_of_conduction_states_at_300_K_per_cm3": 2.1e+21, "conduction_bottom_at": "zone-boundary point k = (1, 0, 0)", "distance_to_the_next_conduction_band_of_its_spin_eV": 0.0, "distance_to_the_conduction_bottom_of_the_other_spin_eV": 3.56, "hole_mass_mₑ": "over 50", "hole_masses_by_direction_mₑ": {"at 19° from the normal to the bc plane": 35, "at 19° from c": "over 50", "along b": "over 50"}, "hole_density_of_states_mass_mₑ": 14, "effective_density_of_valence_states_at_300_K_per_cm3": 1.3e+21, "valence_top_at": "zone-boundary point k = (1, 0, 0)", "distance_to_the_next_valence_band_of_its_spin_eV": 0.0, "distance_to_the_valence_top_of_the_other_spin_eV": 1.33}, "structure": {"cell": {"a": 14.247, "b": 5.208, "c": 14.923, "beta": 90.32}, "sites": [["Ba", "8f", 0.1816, 0.4161, 0.1215], ["Cu", "4a", 0, 0, 0], ["Mg", "4e", 0, 0.9465, 0.25], ["Mo", "8f", 0.1187, 0.4793, 0.3732], ["F", "8f", 0.0092, 0.3696, 0.6669], ["F", "8f", 0.0407, 0.0847, 0.1184], ["F", "8f", 0.0755, 0.3062, 0.4924], ["F", "8f", 0.1066, 0.1794, 0.2807], ["F", "8f", 0.1428, 0.2088, 0.9548], ["F", "8f", 0.1763, 0.3111, 0.7719], ["F", "8f", 0.2475, 0.1152, 0.5917]], "relaxed_in": "r²SCAN+U (U = 2.7 eV on Mo)", "starting_structure": "a calculated one from the Materials Project"}, "ground_state": {"method": "r²SCAN+U", "program": "dft", "energy_above_hull_meV_per_atom": 38, "magnetic_order": "ferrimagnetic", "kind_of_order_is_decided_in_this_method": false}, "notes_on_the_results": {"notes": ["Electrons, whose edge lies at the zone-boundary point k = (1, 0, 0): 270 mₑ along b, 780 normal to the ab plane and 2200 along a, with a harmonic mean of 550. Their density-of-states mass, that of one band with both spins which would hold as many carriers as all their valleys do, is 19.0 mₑ. At the edge's own wavevector, the next band of its spin lies 0.01 eV higher. Among the states within 0.1 eV of the edge, that vertical distance falls to zero. The other spin's edge lies about 3.56 eV higher.", "Holes, whose edge lies at the zone-boundary point k = (1, 0, 0): 34.9 mₑ at 19° from the normal to the bc plane, 74 at 19° from c and 110 along b, with a harmonic mean of 59. Their density-of-states mass, that of one band with both spins which would hold as many carriers as all their valleys do, is 14.2 mₑ. At the edge's own wavevector, the next band of its spin lies 0.03 eV lower. Among the states within 0.1 eV of the edge, that vertical distance falls to zero. The other spin's edge lies about 1.33 eV lower.", "The gap of these bands, 1.34 eV, is well under HSE06's, 2.38, but HSE06 can overstate the gaps of such compounds, so either may be the nearer.", "A check of the slopes at some points suggests that the interpolation makes the holes about 8% too heavy.", "The remaining notes are on the crystal's structure and ground state.", "The magnetic order is undecided, since the lowest states are too close to rank with confidence."], "on_the_method": {"known_error": "We have no test on magnets or on bands as narrow as its electrons' and holes', whose masses depend strongly on the functional and the U, and whose real carriers often hop as small polarons."}}, "run_times": {"this_property": ["r²SCAN+U single point with band energies, 6 runs (40 atoms, 80 k-points, spin-polarised): from 94 s (bands at 34 k-points) to 6.3 min (bands at 160 k-points) on 16 vCPUs (Intel Xeon), summing to 22 min.", "BoltzTraP2, band interpolation and Boltzmann transport (40 atoms, 14 bands, 75 irreducible k-points): 5 s on 4 vCPUs (AMD EPYC).", "Together these used 5.8 vCPU-hours."]}}